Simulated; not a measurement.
{"formula": "BeAs2", "space_group": "C2/c", "property": "point defect", "of": {"defect": "C on As's site", "site": ["As", "8f", 0.1691, 0.0627, 0.9273]}, "method": {"name": "HSE06 supercell at one k-point, with the atoms held where r²SCAN left them after a search in PBEsol, and corrected for its size", "program": "VASP 6.6.1, with our DFT code for the band gap and the permittivities, and pydefect 0.10.1 for the correction", "known_error": "Only two deep acceptors' levels were checked, which were 0.06 and 0.13 eV deeper than measured."}, "notes": ["Charges from +1 to −1 were calculated, in a supercell of 48 atoms whose images lie 9.9 Å apart. There, at one mean-value k-point, away from Γ, VASP relaxed ten defect structures with PBEsol, and then, with r²SCAN, the best at each charge that the defect held. A relaxation stops, often at its first step in the second functional, once it is predicted to gain under 4 meV more in the first or 8 meV in the second, and that gain is counted. One that runs out of steps may have up to 50 meV left. The size correction (after Kumagai and Oba) uses a static permittivity of 11.5 to 12.0 by axis. Of three sites it is on the one that is lowest at a charge of −1, by 0.31 and 0.35 eV in PBEsol. Its other charges were started only there, and on another site its levels may differ. Of the five sites that As has, only three were calculated.", "Only the nearest neighbours are listed, so longer bonds may be left out.", "A shallow level's depth isn't the hybrid's own, since the model takes its mass and permittivity from the study in r²SCAN."], "caution": "Some of these results are doubtful; see the notes after them.", "values": {"host_band_gap_eV": 1.01, "stable_charges": [0, -1], "transition_levels": [{"charges": "0/-1", "above_valence_band_eV": 0.03, "below_conduction_band_eV": 0.98, "kind": "shallow acceptor"}]}, "structure": {"cell": {"a": 10.694, "b": 10.692, "c": 8.369, "beta": 108.61}, "sites": [["Be", "8f", 0.0826, 0.1862, 0.0755], ["Be", "8f", 0.17, 0.4389, 0.4242], ["As", "4e", 0, 0.0746, 0.25], ["As", "4e", 0, 0.5503, 0.25], ["As", "8f", 0.0798, 0.3125, 0.5705], ["As", "8f", 0.1691, 0.0627, 0.9273], ["As", "8f", 0.2381, 0.3122, 0.2504]], "relaxed_in": "r²SCAN", "starting_structure": "a guess, made by putting other elements into another crystal's structure, and relaxing or resizing it with learned potentials"}, "ground_state": {"method": "r²SCAN", "program": "our DFT code", "energy_above_hull_meV_per_atom": 0, "magnetic_order": "none"}, "notes_on_the_results": {"notes": ["VASP then ran HSE06 on two of the defect's structures and on the perfect cell, with the atoms held. Those are the states that were stable in r²SCAN or might become so, and the hybrid hasn't tested any other charge. The valence-band top is the perfect cell's highest level, moved by r²SCAN's step from its k-point to the true top, and the gap of 1.0 eV is HSE06's by our DFT code.", "As the Fermi level rises through the gap, the defect's charge goes from 0 to −1. (0/−1) is shallow: no deeper state of its hole was found, and a hydrogen-like model with a calculated band mass of 0.3 free-electron masses binds it by roughly 0.029 eV. No positive state was found to be stable in the gap.", "Counting from the valence-band top, the study from r²SCAN's energies, in the same gap, has (0/−1) shallow, about 0.029 eV from the valence-band top by a hydrogen-like model.", "At a charge of −1, it has 2 Be at 1.81 Å and 2 As at 2.02 Å, where As had 2 Be at 2.21 Å and 2 As at 2.43 Å.", "In HSE06 some of the charge is in a band at a charge of 0, so that state is left out.", "These further numbers aren't settled. A state at a charge of 0 isn't counted, since some of the charge is in a band. If it is counted, then by HSE06's own states, at 0 and −1, (0/−1) lies 0.05 eV above the valence-band top. The energy of so spread a hole depends on the cell. At its one k-point, the perfect crystal's highest filled level lies 0.36 eV below the valence-band top, and the hole gains up to 0.14 eV by exchange with itself.", "The remaining notes are on the crystal's structure and ground state.", "At its size, the gap in r²SCAN is typically 20 to 40% too narrow, by our tests, and can be under half the real one."]}, "run_times": {"this_property": ["Our DFT code, r²SCAN single point (24 atoms, 18 k-points): 17 s on 4 vCPUs (AMD EPYC).", "Our DFT code, HSE06 single point with band energies, 2 runs (24 atoms, 45 k-points): 4.1 min (bands at 2 k-points) and 4.5 min (bands at 1 k-point) on 32 vCPUs (AMD EPYC).", "Our DFT code, r²SCAN single point with band energies (24 atoms, 45 k-points, bands at 4 k-points): 12 s on 16 vCPUs (AMD EPYC).", "Our DFT code, r²SCAN DFPT Γ-point phonons, permittivity and Born charges with their ground state (24 atoms, 100 k-points, further k-points of its own for the field's response): 5.8 min on 16 vCPUs (AMD EPYC).", "pydefect, finite-size charge corrections, 10 runs: 2 s each on 4 vCPUs, summing to 20 s.", "Its runs, timed or not, include those on the perfect crystal, and the semilocal search for the defect's structures."]}}